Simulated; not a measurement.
{"formula": "SrLa2YIr", "space_group": "P4/mmm", "property": "plasma frequency and Fermi velocity", "method": {"name": "r²SCAN", "program": "The DFT code and BoltzTraP2 26.3.1", "known_error": "In our tests on 28 metals, its plasma frequencies missed the measured ones by 13% in the median and were mostly too high, most of all in the magnets Fe and FeSn, at 1.7 and 2.6 times the measured."}, "notes": ["BoltzTraP2 interpolated the bands from 270 irreducible k-points. The sums over the Fermi surface are at 300 K, without spin–orbit coupling. The plasma frequency is Drude's, unscreened. All electrons are taken to have one mean free path λ, which isn't calculated. Correlations that make electrons heavier are left out."], "structure": {"cell": {"a": 5.694, "c": 5.719}, "sites": [["Sr", "1a", 0, 0, 0], ["La", "2e", 0, 0.5, 0.5], ["Y", "1c", 0.5, 0.5, 0], ["Ir", "1d", 0.5, 0.5, 0.5]], "relaxed_in": "r²SCAN", "starting_structure": "a calculated one from the Alexandria database"}, "values": {"plasma_frequency_eV": 2.9, "rms_fermi_velocity_1e5_m_per_s": 3.59, "resistivity_times_mean_free_path_1e-16_ohm_m2": 22.1, "lowest_plasma_frequency_eV": 2.7, "highest_plasma_frequency_eV": 3.0, "resistivity_times_mean_free_path_along_best_axis_1e-16_ohm_m2": 21.4, "resistivity_times_mean_free_path_along_worst_axis_1e-16_ohm_m2": 23.8}, "ground_state": {"method": "r²SCAN", "program": "dft", "energy_above_hull_meV_per_atom": 85, "magnetic_order": "none"}, "notes_on_the_results": {"notes": ["The plasma frequency is 3.00 eV in the ab plane and 2.70 along c, with a root mean square of 2.90. On their own k-mesh, these sums have 0.93 states per eV and atom at the Fermi level.", "The resistivity times λ is 21.4 × 10⁻¹⁶ Ω m² in the ab plane and 23.8 along c, with a harmonic mean of 22.1."]}, "run_times": {"this_property": ["r²SCAN single point with band energies, 2 runs (5 atoms, 250 k-points): 16 s (bands at 115 k-points) and 21 s (bands at 50 k-points) on 4 vCPUs.", "r²SCAN single point with band energies, 3 runs (5 atoms, 250 k-points): from 11 s (bands at 270 k-points) to 12 s (bands at 320 k-points) on 16 vCPUs (AMD EPYC), summing to 34 s.", "BoltzTraP2, band interpolation and Boltzmann transport, 3 runs (5 atoms, 6 bands): from 3 s (50 irreducible k-points) to 3 s (270 irreducible k-points) on 4 vCPUs (AMD EPYC), summing to 9 s.", "Together these used 12 vCPU-minutes."]}}